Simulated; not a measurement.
{"formula": "In4Se3", "space_group": "Pnnm", "property": "sound speeds, the Debye temperature, and rough estimates of the thermal conductivity", "method": {"name": "Christoffel's equation for sound, starting from the crystal as relaxed in RPBE", "program": "dft", "run_in": "RPBE", "by_quantity": ["Debye temperature, longitudinal speed of sound, transverse speed of sound: RPBE, from the elastic constants"], "in_general": "The elastic constants, from strained cells in the ground state's own method, give the speeds and the Debye temperature. Cahill's model gives the conductivity of a glass, and Slack's formula a rough one for the crystal, with no scattering calculated and the anharmonicity guessed from Poisson's ratio. In our test on 51 measured crystals, with r²SCAN's elastic constants, Slack's was typically off by a factor of 2.6, either way. The ground state's own program gives the stresses. Our own scripts fit the elastic constants to them, and apply the published formulas."}, "values": {"longitudinal_sound_speed_of_a_polycrystal_in_km/s": 2.07, "shear_sound_speed_of_a_polycrystal_in_km/s": 1.3, "Debye_mean_of_the_sound_speeds_in_km/s": 1.38, "highest_sound_speed_in_any_direction_in_km/s": 2.91, "lowest_sound_speed_in_any_direction_in_km/s": 0.89, "acoustic_impedance_of_a_polycrystal_in_MRayl": 10.6, "Debye_temperature_from_the_elastic_constants_in_K": 129, "least_lattice_thermal_conductivity_at_300_K_by_Cahill's_model_in_W/(m_K)": 0.25, "lattice_thermal_conductivity_at_300_K_by_Slack's_formula_in_W/(m_K)": 0.6}, "structure": {"cell": {"a": 12.84, "b": 16.789, "c": 4.189}, "sites": [["In", "4g", 0.0415, 0.1987, 0], ["In", "4g", 0.1196, 0.4285, 0], ["In", "4g", 0.1482, 0.0499, 0], ["In", "4g", 0.1513, 0.7105, 0], ["Se", "4g", 0.3489, 0.4494, 0], ["Se", "4g", 0.3525, 0.1046, 0], ["Se", "4g", 0.3468, 0.7753, 0]], "relaxed_in": "RPBE", "starting_structure": "a calculated one from the Materials Project"}, "notes_on_the_results": {"notes": ["Sound, from the elastic constants by the DFT code's RPBE: in a polycrystal 2.07 km/s lengthwise and 1.30 in shear, from a bulk modulus of 10.4 GPa, a shear modulus of 8.7 GPa and a density of 5.12 g/cm³. Its acoustic impedance is 10.6 MRayl.", "The three waves' speeds in km/s are 2.56, 1.34 and 1.30 along a; 1.34, 1.31 and 1.31 along b; 2.91, 1.31 and 1.30 along c. Over all directions they range from 0.89 to 2.91.", "Debye temperature: 129 K, from a mean speed of 1.38 km/s, which is over the single crystal's directions and weights the slowest waves most.", "Cahill's model gives 0.25 W/(m K) at 300 K for the conductivity that its lattice would have as a glass, which is roughly the least that it could have.", "Slack's formula gives 0.59 W/(m K) at 300 K, for 28 atoms in the primitive cell and a Grüneisen parameter of 1.19, which is only guessed from Poisson's ratio, 0.17. No scattering of phonons was calculated."]}, "run_times": {"this_calculation": ["RPBE relaxation in a fixed cell for the elastic constants, 7 runs (28 atoms, 300 k-points): from 90 s (2 steps) to 16 min (8 steps) on 16 vCPUs (AMD EPYC), summing to 67 min.", "RPBE single point for the elastic constants (28 atoms, 300 k-points): 51 s on 16 vCPUs (AMD EPYC).", "Together these used 18 vCPU-hours."]}}